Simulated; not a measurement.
{"material": "HfO2 with Er on 12.5% of the cation sites and compensating vacancies on 3.12% of the O sites, stress-free", "series": ["HfO2 with 4 X on cation sites and 2 anion vacancies, in a cell of 32 formula units, stress-free: the element X changes", "HfO2 with 2n Er on cation sites and n anion vacancies, in a cell of 32 formula units, stress-free: the number n changes", "Fluorite oxides with 4 Er on cation sites and 2 anion vacancies, in a cell of 32 formula units, stress-free: the host changes"], "method": "Plane-wave PAW DFT in our DFT code, with static nuclei, in a neutral periodic cell of 32 formula units, Hf28Er4O62. Structures were searched with the learned potential PET-MAD, which also proposed the steps, and relaxed on r²SCAN+rVV10's forces at the k-point (¼, ¼, ¼). Values in r²SCAN, PBEsol and LDA are each relaxed again in that functional, on its own lattice, and HSE06's are single points on the r²SCAN+rVV10 structures. Energies, gaps and charges are taken on four k-points that include Γ, after a search for lower electronic states, which also tries spin in the main method, and in the others if the gap is narrow. A gap is between the last filled and the first empty level there, a defect's included. The smooth cutoff is centred at 570 eV, or 510 eV in HSE06. The cell's edges are free and its angles held. The polar phase's long axis is a, its polar and spacer layers alternate along b, and its polar axis is c. Space groups are those of the pure oxides. The starting state was tested for a plateau by relaxing its atoms further, towards 0.001 eV/Å, and then its cell if they moved, and any fall of over 0.5 meV per formula unit was kept. The reversed states and any minimum on a route weren't tested so. The cations are in one fixed quasi-random arrangement. The 4f shell of Er is held in the core. Coordinations are Hoppe's effective ones, with their weighted bond lengths. The dopants' and vacancies' sites aren't searched again in the reversed state, so it can differ in energy. Uniform reversal is a climbing elastic band on which the rows of anions along c are held in step, as is the ions' net shift along a and b. The atoms are otherwise free. A barrier is its top over the starting state. That top wasn't tested for a second unstable direction, so a lower way may lie beside it. The polarisation is half the charge that a reversal moves along c, by Berry phases. Those phases, and the images' and the reversed state's energies, are at (¼, ¼, ¼). The steepest slope is the field along c at which the band's own path would run downhill throughout. Nothing is relaxed in a field, so it only estimates the intrinsic coercive field. Real films switch by nuclei and moving walls, at lower fields. The free path holds no atoms, and its barrier depends on the cell's size. It was searched with PET-MAD, on which its way between the saddles rests. The other methods have only the saddle that is highest in the main one.", "known_errors": ["The checks against measurements give mean differences, for r²SCAN+rVV10 unless another method is named. Our marks were set beforehand. A value's is in brackets, and changes between compositions or stresses have to be within 50% of their size, with 80% going the right way.", "The polarisation by the tetragonal route, against spontaneous ones inferred from Y-doped HfO2 films: 12% off on 3 values (mark 20%). This met our marks.", "That polarisation, against √3 times the remanent one of (111) HfO2 films with Ce, Y or Zr: 2.1 times as large on 5 values (mark 20%); the changes are 46% off; 2 of 2 go the right way. This missed our marks. A remanent value counts only the part of a film that is polar and switches.", "The steepest slope of a uniform reversal's energy against its polarisation, on the route where it's least, against the coercive fields along c of (111) HfO2 films with Ce, Y or Zr: 7.7 times as large on 5 values (mark 50%). This missed our marks. Films switch by nuclei and moving walls.", "Barriers have no measured values. Other dopants weren't checked, nor the effects of vacancies or strain.", "VASP's r²SCAN+rVV10 differs by 4% on 22 barriers (of 74 meV per formula unit on average).", "In undoped crystals, on 24 barriers (of 106 meV per formula unit on average), the differences from the RPA are 5% for r²SCAN+rVV10, 7% for r²SCAN, 5% for PBEsol, 9% for LDA and 12% for HSE06.", "The free path is searched twice, the second time harder, and the lower sound one is kept. ", "Our DFT code warns that the Berry phases' mesh is coarse, but 2×2×4 k-points changed 15 polarisations by 0.3% at most.", "Another quasi-random arrangement of the dopants changed 48 uniform barriers by 11% on average, and 37 meV per formula unit at most."], "starting_state": {"r²SCAN+rVV10": {"a_b_c_A": [5.241, 5.053, 5.104], "volume_per_cation_site_A3": 33.79, "by_element": {"Er": {"coordination": 6.8, "bond_A": 2.277, "bader_charge_e": 2.21}, "Hf": {"coordination": 6.5, "bond_A": 2.124, "bader_charge_e": 2.72}, "O": {"coordination": 3.4, "bond_A": 2.136, "bader_charge_e": -1.37}}, "mean_anion_shifts_from_fluorite_A": {"tetragonal_along_a": 0.309, "polar_along_c": 0.242, "antipolar_along_c": 0.24}}, "gap_eV": {"r²SCAN+rVV10": 4.27, "HSE06": 5.41}}, "uniform_reversal": {"by the tetragonal structure": {"motion": "The threefold oxygens go back through their fluorite sites, and the same layers end polar.", "barrier_meV_per_formula_unit": {"r²SCAN+rVV10": 39.7, "r²SCAN": 42.1, "PBEsol": 36.9, "LDA": 32.2, "HSE06": 37.7}, "polarisation_uC_per_cm2": {"r²SCAN+rVV10": 38.0, "r²SCAN": 37.3, "PBEsol": 38.5, "LDA": 39.3}, "steepest_slope_as_a_field_there_and_back_MV_per_cm": {"r²SCAN+rVV10": [9.8, 3.2], "r²SCAN": [10.4, 3.3], "PBEsol": [9.1, 3.0], "LDA": [7.9, 5.6]}, "reversed_state's_energy_meV_per_formula_unit": {"r²SCAN+rVV10": 34.8, "r²SCAN": 34.9, "PBEsol": 32.1, "LDA": 30.5}, "r²SCAN+rVV10": {"band": "It began as a straight one by the undistorted tetragonal structure, since a band by way of the relaxed tetragonal minimum was higher.", "anions'_mean_travel_against_the_cations_A": 0.416, "effective_charge_of_an_anion_over_that_travel_e": -1.99, "images": {"charge_switched_uC_per_cm2": [0.0, 4.5, 9.7, 15.9, 24.8, 29.1, 35.0, 42.2, 50.0, 57.7, 63.8, 70.7, 75.9], "energy_meV_per_formula_unit": [0.0, 4.0, 14.0, 25.9, 32.5, 31.4, 27.6, 25.9, 31.2, 37.8, 39.6, 37.2, 34.8], "largest_force_left_eV_per_A": 0.04}}, "top": {"r²SCAN+rVV10": {"a_b_c_A": [5.197, 5.085, 5.091], "volume_per_cation_site_A3": 33.63, "by_element": {"Er": {"coordination": 7.0, "bond_A": 2.276, "bader_charge_e": 2.22}, "Hf": {"coordination": 6.5, "bond_A": 2.129, "bader_charge_e": 2.73}, "O": {"coordination": 3.4, "bond_A": 2.143, "bader_charge_e": -1.38}}, "mean_anion_shifts_from_fluorite_A": {"tetragonal_along_a": 0.244, "polar_along_c": -0.102, "antipolar_along_c": -0.094}}, "gap_eV": {"r²SCAN+rVV10": 4.51, "HSE06": 5.64}}}, "with the layers changing roles": {"motion": "The spacer layers turn polar as the polar ones turn into spacers. Halfway is the Pbcn structure, or the tetragonal one where the antipolar shift vanishes.", "barrier_meV_per_formula_unit": {"r²SCAN+rVV10": 50.3, "r²SCAN": 49.9, "PBEsol": 47.2, "LDA": 47.0, "HSE06": 46.9}, "polarisation_uC_per_cm2": {"r²SCAN+rVV10": 43.8, "r²SCAN": 42.0, "PBEsol": 43.0, "LDA": 44.0}, "steepest_slope_as_a_field_there_and_back_MV_per_cm": {"r²SCAN+rVV10": [9.3, 4.0], "r²SCAN": [9.9, 4.2], "PBEsol": [8.8, 3.5], "LDA": [8.0, 4.0]}, "reversed_state's_energy_meV_per_formula_unit": {"r²SCAN+rVV10": 39.9, "r²SCAN": 38.6, "PBEsol": 39.7, "LDA": 42.8}, "antipolar_shift_near_halfway_A": {"r²SCAN+rVV10": 0.03, "r²SCAN": 0.03, "PBEsol": 0.02, "LDA": 0.01}, "r²SCAN+rVV10": {"anions'_mean_travel_against_the_cations_A": 0.487, "effective_charge_of_an_anion_over_that_travel_e": -1.96, "images": {"charge_switched_uC_per_cm2": [0.0, 1.6, 6.0, 11.0, 16.5, 22.7, 31.0, 40.7, 51.0, 59.4, 67.0, 68.8, 77.2, 82.8, 87.6], "energy_meV_per_formula_unit": [0.0, 0.6, 5.6, 14.8, 32.5, 34.6, 33.0, 39.7, 47.6, 50.1, 50.2, 46.5, 41.9, 39.9], "largest_force_left_eV_per_A": 0.07}}, "top": {"r²SCAN+rVV10": {"a_b_c_A": [5.216, 5.091, 5.091], "volume_per_cation_site_A3": 33.79, "by_element": {"Er": {"coordination": 6.8, "bond_A": 2.275, "bader_charge_e": 2.21}, "Hf": {"coordination": 6.4, "bond_A": 2.123, "bader_charge_e": 2.73}, "O": {"coordination": 3.3, "bond_A": 2.138, "bader_charge_e": -1.37}}, "mean_anion_shifts_from_fluorite_A": {"tetragonal_along_a": 0.268, "polar_along_c": -0.131, "antipolar_along_c": 0.134}}, "gap_eV": {"r²SCAN+rVV10": 4.43, "HSE06": 5.55}}}, "across the cation planes": {"motion": "The threefold oxygens go on through a plane of cations, by the Pbcm structure. That moves charge the opposite way to the other two routes.", "barrier_meV_per_formula_unit": {"r²SCAN+rVV10": 182.1, "r²SCAN": 190.6, "PBEsol": 177.0, "LDA": 177.7, "HSE06": 204.4}, "polarisation_uC_per_cm2": {"r²SCAN+rVV10": 69.8, "r²SCAN": 70.3, "PBEsol": 69.7, "LDA": 70.7}, "steepest_slope_as_a_field_there_and_back_MV_per_cm": {"r²SCAN+rVV10": [23.1, 29.9], "r²SCAN": [24.6, 31.0], "PBEsol": [24.9, 29.4], "LDA": [24.3, 29.8]}, "reversed_state's_energy_meV_per_formula_unit": {"r²SCAN+rVV10": 21.3, "r²SCAN": 21.7, "PBEsol": 19.3, "LDA": 19.2}, "r²SCAN+rVV10": {"anions'_mean_travel_against_the_cations_A": 0.753, "effective_charge_of_an_anion_over_that_travel_e": -2.02, "images": {"charge_switched_uC_per_cm2": [0.0, 6.5, 15.2, 28.6, 47.3, 69.0, 92.5, 111.9, 123.0, 131.9, 139.7], "energy_meV_per_formula_unit": [0.0, 9.6, 49.5, 104.7, 161.2, 182.0, 161.4, 122.3, 93.8, 40.2, 21.3], "largest_force_left_eV_per_A": 0.06}}, "top": {"r²SCAN+rVV10": {"a_b_c_A": [5.262, 4.998, 5.064], "volume_per_cation_site_A3": 33.29, "by_element": {"Er": {"coordination": 6.5, "bond_A": 2.269, "bader_charge_e": 2.21}, "Hf": {"coordination": 6.2, "bond_A": 2.114, "bader_charge_e": 2.71}, "O": {"coordination": 3.2, "bond_A": 2.119, "bader_charge_e": -1.36}}, "mean_anion_shifts_from_fluorite_A": {"tetragonal_along_a": 0.338, "polar_along_c": 0.611, "antipolar_along_c": 0.61}}, "gap_eV": {"r²SCAN+rVV10": 3.8, "HSE06": 4.89}}}}, "easiest_uniform_route": {"r²SCAN+rVV10": "by the tetragonal structure", "r²SCAN": "by the tetragonal structure", "PBEsol": "by the tetragonal structure", "LDA": "by the tetragonal structure", "HSE06": "by the tetragonal structure"}, "lowest_free_path_found": {"search": "PET-MAD relaxed 14 paths, towards 3 reversed states. The one that was kept, by its r²SCAN+rVV10 top, began as the route by the tetragonal structure, taken as a moving front. It has 2 high summits in PET-MAD, of which r²SCAN+rVV10 refined 1.", "barrier_meV_per_formula_unit": {"r²SCAN+rVV10": 35.8, "r²SCAN": 36.2, "PBEsol": 33.2, "LDA": 30.9, "HSE06": 33.2}, "note": "Its rows of oxygen are in step at its top, as at a saddle of uniform reversal, though a single atom can lead the motion there. That top is lower than the bands above found.", "r²SCAN+rVV10": {"barrier_eV_per_cell": 1.15, "rows_of_oxygen_at_the_top": {"under a fifth of the way": 0, "on their way": 1, "over four fifths of the way": 7}}, "top": {"r²SCAN+rVV10": {"a_b_c_A": [5.215, 5.08, 5.095], "volume_per_cation_site_A3": 33.74, "by_element": {"Er": {"coordination": 6.8, "bond_A": 2.27, "bader_charge_e": 2.22}, "Hf": {"coordination": 6.5, "bond_A": 2.127, "bader_charge_e": 2.73}, "O": {"coordination": 3.4, "bond_A": 2.14, "bader_charge_e": -1.38}}, "mean_anion_shifts_from_fluorite_A": {"tetragonal_along_a": 0.266, "polar_along_c": -0.139, "antipolar_along_c": -0.134}}, "gap_eV": {"r²SCAN+rVV10": 4.51, "HSE06": 5.65}}}, "changes": {"from": "HfO2, stress-free", "the barrier to uniform reversal by the tetragonal structure, in meV per formula unit": {"r²SCAN+rVV10": -45.9, "r²SCAN": -42.5, "PBEsol": -42.9, "LDA": -46.7, "HSE06": -42.5, "methods_agree_on_the_sign": "yes"}, "the barrier to uniform reversal with the layers changing roles, in meV per formula unit": "Not compared, as the two cases' bands pass by different structures halfway.", "the barrier to uniform reversal across the cation planes, in meV per formula unit": {"r²SCAN+rVV10": 14.4, "r²SCAN": 8.6, "PBEsol": 6.5, "LDA": 11.5, "HSE06": 4.3, "methods_agree_on_the_sign": "yes"}, "the barrier on the lowest free path found, in meV per formula unit": {"methods_agree_on_the_sign": "yes", "note": "The two paths lead to different reversed states, by different routes, which the methods can rank differently. The two paths differ in kind, as only one has its rows in step at its top."}, "the polarisation that reverses by the tetragonal structure, in μC/cm²": {"r²SCAN+rVV10": -15.9, "r²SCAN": -14.9, "PBEsol": -15.9, "LDA": -17.6, "methods_agree_on_the_sign": "yes"}, "the polarisation that reverses across the cation planes, in μC/cm²": {"r²SCAN+rVV10": 1.6, "r²SCAN": 1.0, "PBEsol": 2.0, "LDA": 3.3, "methods_agree_on_the_sign": "yes"}}, "r²SCAN+rVV10_structure_at_the_top_by_the_tetragonal_structure": {"cell_A": [[10.394, 0.0, 0.0], [0.0, 10.17, 0.0], [0.0, 0.0, 10.182]], "fractional_positions": {"Er": "0.9859 0.0072 0.0225; 0.2519 0.5112 0.2772; 0.4964 0.5005 0.5162; 0.4967 0.7538 0.7669", "Hf": "0.9943 0.0047 0.5256; 0.0120 0.2522 0.2764; 0.0023 0.2565 0.7711; 0.9934 0.5102 0.0263; 0.9893 0.5079 0.5272; 0.0177 0.7504 0.2741; 0.0069 0.7410 0.7789; 0.2378 0.0058 0.2623; 0.2503 0.9985 0.7723; 0.2328 0.2406 0.0032; 0.2417 0.2430 0.5232; 0.2583 0.5075 0.7748; 0.2506 0.7561 0.0217; 0.2391 0.7399 0.5316; 0.4921 0.0077 0.0229; 0.4994 0.0151 0.5367; 0.5128 0.2366 0.2775; 0.4985 0.2545 0.7779; 0.5172 0.5063 0.0068; 0.5161 0.7320 0.2519; 0.7661 0.0104 0.2806; 0.7630 0.0064 0.7688; 0.7352 0.2461 0.0310; 0.7402 0.2489 0.5297; 0.7672 0.5128 0.2759; 0.7581 0.5113 0.7735; 0.7428 0.7633 0.0095; 0.7341 0.7477 0.5183", "O": "0.1366 0.1330 0.1448; 0.1061 0.1147 0.3923; 0.1450 0.1099 0.6409; 0.1086 0.1270 0.8891; 0.1142 0.3783 0.1270; 0.1595 0.3512 0.3820; 0.0852 0.3537 0.6175; 0.1555 0.3639 0.8688; 0.1451 0.6375 0.1439; 0.1109 0.6224 0.4041; 0.1326 0.6087 0.6518; 0.1132 0.6191 0.8991; 0.1093 0.8794 0.1418; 0.1744 0.8665 0.3877; 0.0868 0.8581 0.6315; 0.1490 0.8635 0.8820; 0.3836 0.1457 0.1429; 0.3634 0.0950 0.4001; 0.3946 0.1317 0.6542; 0.3513 0.1235 0.8940; 0.4035 0.3707 0.3625; 0.3392 0.3737 0.6413; 0.3966 0.3746 0.9078; 0.4047 0.5979 0.1427; 0.3702 0.6733 0.3902; 0.3733 0.6258 0.6436; 0.3604 0.6247 0.9012; 0.3577 0.8713 0.1718; 0.3431 0.8883 0.6281; 0.3862 0.8830 0.9066; 0.6376 0.1066 0.1523; 0.6148 0.1191 0.4068; 0.6391 0.1145 0.6522; 0.5962 0.1356 0.9075; 0.5744 0.3533 0.1269; 0.6685 0.3604 0.3747; 0.5952 0.3545 0.6376; 0.6550 0.3786 0.8871; 0.6540 0.6173 0.1375; 0.6213 0.6177 0.3835; 0.6458 0.6173 0.6407; 0.6195 0.6270 0.8911; 0.5822 0.8480 0.1021; 0.6436 0.8666 0.3597; 0.5895 0.8605 0.6074; 0.6490 0.8861 0.8735; 0.8810 0.1496 0.1527; 0.8628 0.1453 0.4009; 0.8942 0.1377 0.6463; 0.8474 0.1443 0.8920; 0.8369 0.3997 0.1169; 0.9203 0.4061 0.3657; 0.8400 0.3957 0.6228; 0.9138 0.4001 0.8703; 0.9027 0.6398 0.1495; 0.8646 0.6463 0.3962; 0.8891 0.6420 0.6457; 0.8625 0.6351 0.8981; 0.8314 0.8930 0.1288; 0.9204 0.9018 0.3659; 0.8326 0.9020 0.6082; 0.8953 0.8816 0.8676"}}, "run_times": ["tighter r²SCAN+rVV10 relaxations of the phases in our DFT code, 12 runs (94 atoms): 60 to 644 s each on 8 vCPUs (AMD EPYC, Intel Xeon).", "one route's r²SCAN+rVV10 relaxations and elastic bands in our DFT code, with starts and steps from PET-MAD, 4 runs (94 atoms): 955 to 2,711 s each on 8 vCPUs (AMD EPYC, Intel Xeon).", "a search for paths with PET-MAD, and its r²SCAN+rVV10 saddles in our DFT code, 2 runs (94 atoms): 765 to 2,350 s each on 16 vCPUs (AMD EPYC 9755, AMD EPYC 9R45).", "r²SCAN+rVV10 single points in our DFT code, with a search for lower electronic states and Bader charges (94 atoms): 1,860 s on 16 vCPUs (Intel Xeon).", "the phases, bands and saddle relaxed again in r²SCAN, in our DFT code, with steps from PET-MAD (94 atoms): 2,115 s on 8 vCPUs (AMD EPYC).", "tighter r²SCAN relaxations of the phases in our DFT code (94 atoms): 392 s on 8 vCPUs (AMD EPYC).", "r²SCAN single points in our DFT code, with a search for lower electronic states (94 atoms): 542 s on 16 vCPUs (Intel Xeon).", "the phases, bands and saddle relaxed again in PBEsol, in our DFT code, with steps from PET-MAD (94 atoms): 1,327 s on 8 vCPUs (AMD EPYC).", "tighter PBEsol relaxations of the phases in our DFT code (94 atoms): 411 s on 8 vCPUs (Intel Xeon).", "PBEsol single points in our DFT code, with a search for lower electronic states (94 atoms): 230 s on 16 vCPUs (AMD EPYC).", "the phases, bands and saddle relaxed again in LDA, in our DFT code, with steps from PET-MAD (94 atoms): 3,557 s on 8 vCPUs (Intel Xeon).", "tighter LDA relaxations of the phases in our DFT code (94 atoms): 146 s on 8 vCPUs (AMD EPYC).", "LDA single points in our DFT code, with a search for lower electronic states (94 atoms): 639 s on 16 vCPUs (Intel Xeon).", "HSE06 single points in our DFT code, with a search for lower electronic states (94 atoms): 4,903 s on 16 vCPUs (Intel Xeon).", "r²SCAN+rVV10 single points in our DFT code, with a search for lower electronic states and Berry phases (94 atoms): 3,647 s on 16 vCPUs (Intel Xeon Platinum 8259CL).", "r²SCAN single points in our DFT code, with a search for lower electronic states and Berry phases (94 atoms): 989 s on 16 vCPUs (AMD EPYC).", "PBEsol single points in our DFT code, with a search for lower electronic states and Berry phases (94 atoms): 730 s on 16 vCPUs (AMD EPYC).", "LDA single points in our DFT code, with a search for lower electronic states and Berry phases (94 atoms): 1,846 s on 16 vCPUs (Intel Xeon).", "r²SCAN+rVV10 single points in our DFT code, with a search for lower electronic states, 2 runs (94 atoms): 175 to 245 s each on 16 vCPUs (Intel Xeon, Intel Xeon 6975P-C).", "HSE06 single points in our DFT code, with a search for lower electronic states (94 atoms): 15 s on one H100."]}